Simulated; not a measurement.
{"material": "amorphous SiO₂/largely crystalline HfO₂ with an oxide layer of Ra", "family": "dipole layers between amorphous silica and largely crystalline hafnia", "design": {"dopant": "Ra", "codopant": null, "share": 50}, "added_cations_1e14_per_cm2": {"Ra": 7.26}, "method": "Learned potentials made this structure. NEP89 quenched the two films, and PET-MAD relaxed them, and then, with every mass set to 25 u, melted the middle of the stack at 5000 K, held it at 3200 K for 4.5 ps, cooled it to 1400 K in 9 ps and then to 100 K, and relaxed it. r²SCAN at 500 eV (PAW, Γ point, dipole correction) then relaxed it for up to 12 steps, towards 0.12 eV/Å. Atoms tagged 0 stayed where the potentials put them, and those tagged 2 moved as one body. The undoped stacks' and crystalline oxides' values were calculated beforehand in the DFT code, with the same PAW files. A threshold shift is the vacuum step of a blank, which is the same stack with a layer of HfO₂, less this stack's.", "check_against_measurements": "This method missed its check: for six elements, differences between mean shifts were 0.32 V off, where 0.25 was allowed and predicting no change gives 0.44. That supports a large change's direction, and not its size. The other quantities are unchecked. No measured shift was compared for Ra.", "limits": "There is no silicon channel, gate metal or fixed charge, and the layer was put at the interface by hand. The potentials have no explicit long-range electrostatics. PET-MAD's energies favour large dipoles more than r²SCAN's do, so it probably exaggerates differences between layers. The slab's free faces can set its gap. The melt's height is fixed by an assumed volume for each oxide, which the added thickness mostly repeats.", "note": "This is one small glass. Its step scatters from glass to glass by 0.6 to 1.2 V, depending on the layer, so only the mean of many is a prediction. A state's shares are as the DFT code divides it among the atoms, and another division would give other shares.", "zero_of_the_shifts": "The blank only adds HfO₂ to HfO₂, which should shift nothing, yet its vacuum step lies 0.26 ± 0.05 V from that of the stack with no layer, for an unknown cause. So the zero of these shifts is unsure by about that much, and those from the blank were mostly more negative than the measured ones.", "threshold_shift_of_all_cells_V": {"mean": -1.057, "standard_error": 0.083, "cells": 127, "mean_from_the_stack_with_no_layer": -0.793}, "r2SCAN": {"vacuum_step_hafnia_less_silica_eV": 0.223, "slab_gap_eV": 3.064, "highest_filled_state_shares": {"O": 0.92, "Si": 0.0, "Hf": 0.04, "Ra": 0.04}, "lowest_empty_state_shares": {"O": 0.58, "Si": 0.07, "Hf": 0.03, "Ra": 0.32}, "threshold_shift_V": -1.512, "largest_force_left_eV_per_angstrom": 0.083, "dopants": {"Ra": {"effective_coordination_number": 5.28, "oxygen_bond_angstrom": 2.737, "share_of_its_oxygens_on_Si": 0.31, "share_of_its_oxygens_on_Hf": 0.69}}, "Si_O_Si_bridges": 45, "oxygens_on_one_Si": 6, "O_O_bonds": 0}, "structure_from_the_learned_potentials": {"cell_angstrom": [10.5, 10.5, 30.0], "elements": "O O O Si O Si Si Si Si O O O Si O O Si O O Si O Si O O Si O Si O Si O Si O O O O O Si O O Si O Si O O O O O O Si O O O O O O O Si O Si Si Si Si O Si O O O O O Si O O O O Hf O Hf Hf O O O O O O O O O Hf Hf O O O Hf O Hf O O O O Hf O Hf O O O Hf O Hf Hf O O O O Hf Hf Hf O Hf Hf O Hf O O O Hf Hf Hf O O O Hf O Hf O O O O O O O O Hf O O O O O Ra O Ra Ra O O Ra Ra Ra O Ra O Ra O", "tags": "1010011110010111110000110000100011111101010100100001000111101011010101002212212212222111212111222221221121112122122111121111221212211121211112221111111111111111", "positions_angstrom": [[2.579, 5.1, 10.198], [8.64, 5.703, 7.492], [0.64, 8.226, 9.942], [5.654, 4.928, 6.682], [6.681, 10.021, 8.792], [6.508, 1.136, 9.008], [9.141, 2.913, 9.998], [3.644, 6.275, 10.788], [1.364, 4.656, 9.125], [6.353, 4.644, 8.129], [8.553, 8.902, 7.374], [7.929, 1.817, 9.52], [1.719, 0.686, 8.473], [8.811, 8.411, 16.614], [4.851, 0.46, 12.844], [10.207, 9.241, 10.764], [1.694, 2.065, 12.397], [0.571, 10.37, 11.561], [2.967, 1.622, 5.904], [2.766, 3.223, 5.593], [8.082, 9.222, 8.871], [2.188, 3.916, 7.962], [7.554, 7.84, 9.65], [0.78, 1.49, 11.252], [8.873, 7.211, 5.345], [7.969, 4.474, 8.339], [9.904, 9.843, 5.333], [2.728, 4.519, 6.547], [9.758, 2.115, 11.264], [0.227, 0.651, 5.874], [0.451, 7.987, 6.715], [4.494, 1.259, 5.411], [3.816, 5.89, 12.308], [9.25, 9.959, 9.687], [8.236, 4.287, 9.921], [2.192, 8.316, 9.317], [1.424, 1.592, 9.768], [6.927, 6.723, 12.0], [8.563, 2.838, 5.951], [7.407, 0.25, 12.155], [8.208, 5.837, 5.921], [5.577, 1.118, 10.386], [2.876, 1.287, 7.498], [5.686, 8.968, 11.129], [8.455, 3.114, 7.565], [5.592, 3.574, 5.817], [5.152, 6.509, 10.114], [9.53, 8.482, 6.161], [0.432, 0.506, 7.49], [6.58, 5.996, 5.874], [1.726, 0.815, 5.212], [2.993, 7.744, 10.577], [4.114, 5.325, 6.808], [0.811, 6.047, 8.501], [7.326, 1.817, 5.536], [6.322, 7.513, 10.676], [9.175, 8.675, 11.909], [8.174, 9.527, 12.874], [6.978, 7.101, 13.578], [1.43, 6.865, 7.249], [9.289, 8.246, 15.091], [1.761, 5.754, 6.098], [5.792, 0.031, 11.624], [0.086, 3.726, 9.538], [8.563, 4.352, 5.266], [5.863, 6.484, 14.504], [5.712, 1.647, 7.65], [2.407, 9.876, 9.098], [5.797, 2.002, 6.079], [9.049, 9.719, 14.245], [2.737, 7.598, 7.879], [9.898, 2.016, 5.57], [8.331, 2.998, 22.975], [9.805, 9.997, 24.359], [3.078, 5.185, 17.002], [9.807, 2.998, 24.359], [1.968, 8.247, 23.256], [6.728, 8.2, 21.084], [0.601, 4.746, 24.727], [3.081, 6.497, 22.972], [7.008, 3.3, 19.085], [5.802, 6.499, 22.778], [8.66, 1.249, 24.788], [3.408, 4.748, 24.786], [8.329, 6.501, 22.975], [0.387, 8.076, 15.236], [3.1, 4.745, 19.111], [2.748, 8.076, 19.219], [0.6, 8.248, 24.73], [9.47, 6.64, 19.056], [5.801, 9.998, 22.778], [5.759, 10.176, 20.613], [4.182, 6.615, 19.297], [0.364, 6.486, 20.684], [0.554, 2.997, 22.771], [5.849, 1.247, 24.735], [3.083, 2.998, 22.971], [8.66, 8.25, 24.788], [4.555, 2.996, 24.362], [9.458, 9.627, 18.858], [7.218, 1.249, 23.263], [3.407, 1.248, 24.785], [1.571, 6.305, 19.043], [6.87, 9.808, 18.988], [7.22, 4.748, 23.261], [2.197, 8.348, 17.253], [5.624, 6.302, 20.69], [0.133, 10.142, 20.674], [0.552, 9.996, 22.772], [7.028, 4.834, 21.152], [0.552, 6.498, 22.773], [8.661, 4.75, 24.787], [8.143, 8.234, 19.52], [7.216, 8.249, 23.265], [1.97, 4.746, 23.256], [4.536, 4.527, 20.615], [0.298, 9.138, 17.364], [3.755, 3.372, 16.104], [9.792, 4.574, 20.666], [4.552, 9.997, 24.362], [1.76, 8.038, 21.071], [4.664, 1.379, 20.32], [1.804, 4.782, 21.112], [8.305, 4.865, 19.423], [1.969, 1.248, 23.255], [9.805, 6.498, 24.359], [1.54, 3.352, 18.891], [5.849, 4.747, 24.732], [1.65, 1.207, 21.13], [4.552, 6.496, 24.362], [5.804, 2.997, 22.777], [5.832, 2.914, 20.648], [8.495, 7.001, 14.31], [4.15, 9.315, 19.802], [3.407, 8.248, 24.784], [2.841, 4.151, 14.536], [0.6, 1.248, 24.727], [7.045, 1.262, 21.174], [1.328, 9.664, 19.152], [3.43, 1.382, 15.845], [0.652, 2.979, 20.668], [3.08, 9.998, 22.972], [8.329, 9.999, 22.975], [5.848, 8.248, 24.737], [5.583, 3.148, 15.403], [8.86, 4.271, 17.573], [8.494, 1.418, 17.996], [6.949, 6.466, 19.121], [4.004, 3.25, 12.334], [5.824, 0.55, 15.231], [9.839, 1.472, 20.139], [9.572, 8.308, 20.993], [2.957, 1.05, 18.529], [6.555, 5.211, 16.663], [3.169, 6.704, 14.632], [6.883, 8.747, 13.538], [0.454, 5.429, 16.781], [0.306, 0.375, 16.624], [1.52, 0.331, 14.383], [4.274, 3.328, 18.135]]}, "structure_after_r2SCAN": {"cell_angstrom": [10.5, 10.5, 30.0], "elements": "O O O Si O Si Si Si Si O O O Si O O Si O O Si O Si O O Si O Si O Si O Si O O O O O Si O O Si O Si O O O O O O Si O O O O O O O Si O Si Si Si Si O Si O O O O O Si O O O O Hf O Hf Hf O O O O O O O O O Hf Hf O O O Hf O Hf O O O O Hf O Hf O O O Hf O Hf Hf O O O O Hf Hf Hf O Hf Hf O Hf O O O Hf Hf Hf O O O Hf O Hf O O O O O O O O Hf O O O O O Ra O Ra Ra O O Ra Ra Ra O Ra O Ra O", "tags": "1010011110010111110000110000100011111101010100100001000111101011010101002212212212222111212111222221221121112122122111121111221212211121211112221111111111111111", "positions_angstrom": [[2.606, 5.119, 10.19], [8.64, 5.703, 7.492], [0.684, 8.223, 9.916], [5.654, 4.928, 6.682], [6.681, 10.021, 8.792], [6.539, 1.132, 9.033], [9.185, 2.91, 10.002], [3.686, 6.256, 10.854], [1.394, 4.673, 9.15], [6.353, 4.644, 8.129], [8.553, 8.902, 7.374], [7.988, 1.803, 9.488], [1.719, 0.686, 8.473], [9.478, 7.878, 16.529], [4.949, 0.39, 12.866], [10.228, 9.207, 10.755], [1.752, 1.994, 12.385], [0.561, 10.343, 11.557], [2.967, 1.622, 5.904], [2.766, 3.223, 5.593], [8.082, 9.222, 8.871], [2.188, 3.916, 7.962], [7.572, 7.819, 9.617], [0.792, 1.457, 11.281], [8.873, 7.211, 5.345], [7.969, 4.474, 8.339], [9.904, 9.843, 5.333], [2.728, 4.519, 6.547], [9.788, 2.147, 11.282], [0.227, 0.651, 5.874], [0.451, 7.987, 6.715], [4.494, 1.259, 5.411], [3.812, 5.848, 12.366], [9.267, 9.935, 9.675], [8.248, 4.262, 9.911], [2.241, 8.318, 9.335], [1.362, 1.567, 9.754], [7.083, 6.666, 12.013], [8.563, 2.838, 5.951], [7.544, 0.146, 12.316], [8.208, 5.837, 5.921], [5.716, 1.101, 10.467], [2.876, 1.287, 7.498], [5.828, 8.932, 11.198], [8.455, 3.114, 7.565], [5.592, 3.574, 5.817], [5.209, 6.486, 10.197], [9.53, 8.482, 6.161], [0.432, 0.506, 7.49], [6.58, 5.996, 5.874], [1.726, 0.815, 5.212], [3.061, 7.735, 10.569], [4.114, 5.325, 6.808], [0.811, 6.047, 8.501], [7.326, 1.817, 5.536], [6.416, 7.461, 10.74], [9.226, 8.568, 11.86], [8.349, 9.378, 12.972], [7.266, 6.944, 13.623], [1.43, 6.865, 7.249], [9.794, 7.949, 14.949], [1.761, 5.754, 6.098], [5.943, -0.017, 11.698], [0.099, 3.746, 9.524], [8.563, 4.352, 5.266], [6.248, 6.248, 14.594], [5.712, 1.647, 7.65], [2.436, 9.878, 9.072], [5.797, 2.002, 6.079], [9.362, 9.49, 14.266], [2.737, 7.598, 7.879], [9.898, 2.016, 5.57], [8.877, 2.194, 23.11], [10.35, 9.193, 24.495], [3.652, 4.733, 17.163], [10.352, 2.193, 24.495], [2.513, 7.443, 23.392], [7.268, 7.394, 21.247], [1.146, 3.941, 24.862], [3.626, 5.693, 23.107], [7.543, 2.481, 19.213], [6.347, 5.695, 22.913], [9.205, 0.444, 24.923], [3.954, 3.943, 24.921], [8.875, 5.696, 23.111], [0.899, 7.832, 14.892], [3.65, 4.019, 19.2], [3.243, 7.329, 19.329], [1.146, 7.444, 24.865], [9.989, 5.87, 19.211], [6.346, 9.194, 22.914], [6.271, 9.386, 20.731], [4.692, 5.886, 19.526], [0.893, 5.663, 20.802], [1.1, 2.192, 22.907], [6.394, 0.443, 24.87], [3.628, 2.194, 23.106], [9.206, 7.446, 24.924], [5.1, 2.192, 24.497], [10.031, 8.818, 18.964], [7.764, 0.445, 23.399], [3.953, 0.444, 24.92], [2.092, 5.55, 19.184], [7.434, 9.0, 19.171], [7.765, 3.944, 23.397], [2.656, 7.595, 17.297], [6.179, 5.505, 20.827], [0.738, 9.367, 20.779], [1.097, 9.192, 22.908], [7.592, 4.045, 21.284], [1.098, 5.694, 22.908], [9.207, 3.946, 24.922], [8.718, 7.455, 19.714], [7.762, 7.445, 23.4], [2.515, 3.942, 23.392], [5.102, 3.714, 20.673], [0.847, 8.545, 17.411], [3.961, 2.933, 16.14], [10.345, 3.738, 20.65], [5.097, 9.193, 24.498], [2.295, 7.281, 21.188], [5.258, 0.612, 20.345], [2.337, 3.998, 21.266], [8.799, 4.079, 19.441], [2.514, 0.444, 23.391], [10.351, 5.694, 24.494], [2.123, 2.596, 19.014], [6.395, 3.943, 24.867], [2.226, 0.409, 21.269], [5.098, 5.692, 24.497], [6.35, 2.193, 22.913], [6.414, 2.111, 20.789], [8.86, 6.84, 14.129], [4.688, 8.56, 19.837], [3.953, 7.443, 24.919], [2.67, 3.692, 14.841], [1.146, 0.444, 24.862], [7.586, 0.45, 21.324], [1.906, 8.949, 19.228], [3.821, 0.927, 15.842], [1.222, 2.174, 20.775], [3.625, 9.194, 23.108], [8.874, 9.194, 23.111], [6.394, 7.443, 24.872], [5.59, 3.036, 15.079], [9.208, 3.653, 17.553], [8.949, 0.573, 18.157], [7.463, 5.697, 19.238], [4.076, 3.17, 12.56], [6.198, 0.494, 15.13], [10.417, 0.672, 20.282], [10.131, 7.538, 21.16], [3.538, 0.32, 18.499], [6.79, 4.789, 16.751], [3.483, 6.406, 14.938], [7.085, 8.592, 13.66], [0.859, 4.829, 16.882], [0.918, -0.191, 16.778], [1.863, 0.084, 14.324], [4.758, 2.7, 18.073]]}, "run_times": ["melt and quench of 2 cells with the learned potential PET-MAD, 64 runs (160 atoms): 1,939 to 7,159 s each on 4 vCPUs (AMD EPYC, Intel Xeon).", "r²SCAN relaxation, 127 runs (160 atoms): 325 to 2,593 s each on 16 vCPUs (AMD EPYC, Intel Xeon).", "HSE06 single point, 4 runs (160 atoms): 514 to 801 s each on 16 vCPUs (AMD EPYC, Intel Xeon)."]}